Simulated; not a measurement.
{"series": "Films of Ta-terminated rock-salt TaN(111) between two crystals of RuAl(110)", "what_changes": "the film's thickness", "about": "These values are gathered from the members' own records, and the series may have further members that aren't given here. A pair of members is compared in the methods that have both. The methods disagree on it if two put it in opposite orders, each by more than any stated margin, and it's otherwise too close to tell if one is within that margin. Signs are counted likewise. A percentage is null where the mean size is within the margin. Agreement between methods doesn't show that they're right.", "quantities": [{"quantity": "the specific resistance at 300 K, in fΩ m²", "methods_and_checks": ["Landauer transmission at zero bias between perfect leads, by plane-wave DFT, with every method on one structure. The value is 1/G − (1/G₁ + 1/G₂)/2, where G₁ and G₂ are the ballistic conductances of the two leads alone. This method missed its lab check. On sharp joins of 27 pairs of elemental metals, the main method differed from the resistances measured in cold, mostly sputtered multilayers by a factor of 1.8 on average, with 16 too high, and several off by over threefold. A magnet counted by a quarter of the sum of its two spins' resistances. Without the 4 pairs that mix most in those samples the mean factor was 1.6. Where two pairs' measurements differ by over 75%, it ordered them rightly 83% of the time. Through a layer of h-BN it was many orders of magnitude under the one measurement, whose transferred sheet may not have been in clean contact. We found no usable measurement for a conducting liner, a residue or a compound's join."], "members": [{"member": "3 atomic planes of Ta-terminated rock-salt TaN(111)", "note": "8:12:8 cells of RuAl:TaN:RuAl, with their closest rows of metal atoms 7° apart and strains of up to 3.0%. Other forms, in r²SCAN: 2.38 (0.03 J/m² higher). These values are for the TaN's ideal Ta face. The lowest form that we found with N moved out from beneath such a face (1 N at the lower face, where each plane has 12 sites) is 0.16 J/m² higher in r²SCAN (3% of that interface's work).", "r²SCAN": 2.82, "PBEsol": 2.59, "LAK": 3.04}, {"member": "7 atomic planes of Ta-terminated rock-salt TaN(111)", "note": "8:12:8 cells of RuAl:TaN:RuAl, with their closest rows of metal atoms 7° apart and strains of up to 3.0%. These values are for the TaN's ideal Ta face. The lowest form that we found with N moved out from beneath such a face (1 N at the upper face, where each plane has 12 sites) is 0.02 J/m² higher in r²SCAN (0.4% of that interface's work).", "r²SCAN": 3.69, "PBEsol": 3.47, "LAK": 3.93}, {"member": "11 atomic planes of Ta-terminated rock-salt TaN(111)", "note": "8:12:8 cells of RuAl:TaN:RuAl, with their closest rows of metal atoms 7° apart and strains of up to 3.0%. The TaN is partly rebuilt, with its atoms 0.6 Å from its crystal's sites on average, and up to 1.0 Å. Other forms, in r²SCAN: 5.62 (0.02 J/m² higher). These values are for the TaN's ideal Ta face. The lowest form that we found with N moved out from beneath such a face (1 N at the lower face and 1 N at the upper face, where each plane has 12 sites) is 0.02 J/m² higher in r²SCAN (0.2% of the two interfaces' summed works). Single points by PBEsol put it lower.", "r²SCAN": 4.48, "PBEsol": 4.19, "LAK": 4.83}], "agreement": {"margin": 0.02, "all methods": {"on_each_member's_sign": {"agree": 3, "disagree": 0}, "on_each_pair's_order": {"agree": 3, "disagree": 0}}, "PBEsol against r²SCAN": {"on_each_member's_sign": {"agree": 3, "disagree": 0}, "on_each_pair's_order": {"agree": 3, "disagree": 0}, "mean_difference": -0.247, "mean_absolute_difference_as_percent_of_the_mean_size": 6.7, "mean_absolute_difference_in_changes_between_members_as_percent_of_their_mean_size": 4.2}, "LAK against r²SCAN": {"on_each_member's_sign": {"agree": 3, "disagree": 0}, "on_each_pair's_order": {"agree": 3, "disagree": 0}, "mean_difference": 0.27, "mean_absolute_difference_as_percent_of_the_mean_size": 7.4, "mean_absolute_difference_in_changes_between_members_as_percent_of_their_mean_size": 7.8}}}, {"quantity": "the work of adhesion (the least, where several interfaces were parted), in J/m²", "methods_and_checks": ["Plane-wave DFT, at 0 K, with the other methods as single points. Works of adhesion missed our lab check, on 12 similar pairs, nearly all with Cu. Clean cells at 0 K differed from the measurements, most of which were made hot, by 99% of their size on average (10 too high)."], "members": [{"member": "3 atomic planes of Ta-terminated rock-salt TaN(111)", "note": "8:12:8 cells of RuAl:TaN:RuAl, with their closest rows of metal atoms 7° apart and strains of up to 3.0%. These values are for the TaN's ideal Ta face. The lowest form that we found with N moved out from beneath such a face (1 N at the lower face, where each plane has 12 sites) is 0.16 J/m² higher in r²SCAN (3% of that interface's work).", "r²SCAN": 5.31, "PBEsol": 5.4, "RPBE": 4.57}, {"member": "7 atomic planes of Ta-terminated rock-salt TaN(111)", "note": "8:12:8 cells of RuAl:TaN:RuAl, with their closest rows of metal atoms 7° apart and strains of up to 3.0%. These values are for the TaN's ideal Ta face. The lowest form that we found with N moved out from beneath such a face (1 N at the upper face, where each plane has 12 sites) is 0.02 J/m² higher in r²SCAN (0.4% of that interface's work).", "r²SCAN": 5.2, "PBEsol": 5.31, "RPBE": 4.45}, {"member": "11 atomic planes of Ta-terminated rock-salt TaN(111)", "note": "8:12:8 cells of RuAl:TaN:RuAl, with their closest rows of metal atoms 7° apart and strains of up to 3.0%. The TaN is partly rebuilt, with its atoms 0.6 Å from its crystal's sites on average, and up to 1.0 Å. These values are for the TaN's ideal Ta face. The lowest form that we found with N moved out from beneath such a face (1 N at the lower face and 1 N at the upper face, where each plane has 12 sites) is 0.02 J/m² higher in r²SCAN (0.2% of the two interfaces' summed works). Single points by PBEsol put it lower.", "r²SCAN": 5.21, "PBEsol": 5.3, "RPBE": 4.47}], "agreement": {"margin": 0.05, "all methods": {"on_each_member's_sign": {"agree": 3, "disagree": 0}, "on_each_pair's_order": {"agree": 2, "disagree": 0, "too_close_to_tell": 1}}, "PBEsol against r²SCAN": {"on_each_member's_sign": {"agree": 3, "disagree": 0}, "on_each_pair's_order": {"agree": 2, "disagree": 0, "too_close_to_tell": 1}, "mean_difference": 0.0967, "mean_absolute_difference_as_percent_of_the_mean_size": 1.8, "mean_absolute_difference_in_changes_between_members_as_percent_of_their_mean_size": 18.2}, "RPBE against r²SCAN": {"on_each_member's_sign": {"agree": 3, "disagree": 0}, "on_each_pair's_order": {"agree": 2, "disagree": 0, "too_close_to_tell": 1}, "mean_difference": -0.743, "mean_absolute_difference_as_percent_of_the_mean_size": 14.2, "mean_absolute_difference_in_changes_between_members_as_percent_of_their_mean_size": 9.1}}}]}